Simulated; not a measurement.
{"formula": "La3Au3Sb4", "space_group": "I-43d", "property": "infrared spectrum", "method": {"name": "r²SCAN+rVV10, from the harmonic vibrations at Γ and the Born charges, with the response to a field in r²SCAN", "program": "dft", "known_error": "In our tests of r²SCAN on 200 measured infrared and Raman lines of 41 crystals, half of the frequencies were within 1.6% and nine in ten within 7%, soft ones worst, but no intensity was compared with a measurement."}, "notes": ["By symmetry, the optical modes are A1 + 4E, seen in Raman spectra alone; 8T2, seen in both Raman and infrared spectra; and 3A2 + 7T1, seen in neither.", "Only a few kinds of bond are examined in naming a mode's motion, so it may also stretch others.", "The lines are at their harmonic, transverse frequencies. Stability away from Γ wasn't calculated. Intensities are areas, averaged over directions and for a mole of the formula as it's written. A relative one has the largest as 100, and is null where symmetry forbids the line. Only the main shares of the kinetic energy are given.", "The values leave out spin–orbit coupling.", "The remaining notes are on the crystal's structure and ground state.", "Without spin–orbit coupling, a narrow gap in r²SCAN+rVV10 of a compound of Sb, Te, Hg or Tl can be too wide as well as too narrow.", "With spin–orbit coupling a gap in r²SCAN+rVV10 is usually too narrow, so it needn't be nearer the real one than the gap without."], "caution": "The crystal's structure or ground state is in some doubt; see the notes after the results.", "structure": {"cell": {"a": 10.158}, "sites": [["La", "12a", 0.375, 0, 0.25], ["Au", "12b", 0.875, 0, 0.25], ["Sb", "16c", 0.0846, 0.0846, 0.0846]], "relaxed_in": "r²SCAN+rVV10", "starting_structure": "a calculated one from the Materials Project"}, "values": {"infrared_active_lines": 8, "strongest_line_cm-1": 129, "its_intensity_km_per_mol": 596, "total_intensity_km_per_mol": 1080, "highest_polar_longitudinal_frequency_cm-1": 153, "lines": [{"frequency_cm-1": 51, "symmetry": "T2", "relative_intensity": 4, "raman_active": true, "kinetic_energy": "Au 68%, La 23%"}, {"frequency_cm-1": 52, "symmetry": "T1", "relative_intensity": null, "raman_active": false, "kinetic_energy": "Au 75%, La 19%"}, {"frequency_cm-1": 58, "symmetry": "T2", "relative_intensity": 8, "raman_active": true, "kinetic_energy": "Au 73%, Sb 19%"}, {"frequency_cm-1": 64, "symmetry": "A2", "relative_intensity": null, "raman_active": false, "kinetic_energy": "La 37%, Au 36%, Sb 27%"}, {"frequency_cm-1": 65, "symmetry": "E", "relative_intensity": null, "raman_active": true, "kinetic_energy": "Au 68%, Sb 29%"}, {"frequency_cm-1": 69, "symmetry": "T1", "relative_intensity": null, "raman_active": false, "kinetic_energy": "Au 86%"}, {"frequency_cm-1": 84, "symmetry": "E", "relative_intensity": null, "raman_active": true, "kinetic_energy": "La 87%"}, {"frequency_cm-1": 94, "symmetry": "T1", "relative_intensity": null, "raman_active": false, "kinetic_energy": "Sb 64%, La 36%"}, {"frequency_cm-1": 97, "symmetry": "A1", "relative_intensity": null, "raman_active": true, "kinetic_energy": "Sb 100%"}, {"frequency_cm-1": 101, "symmetry": "T2", "relative_intensity": 4, "raman_active": true, "kinetic_energy": "Sb 44%, Au 36%, La 21%"}, {"frequency_cm-1": 103, "symmetry": "T2", "relative_intensity": 6, "raman_active": true, "kinetic_energy": "La 70%, Sb 26%"}, {"frequency_cm-1": 111, "symmetry": "T1", "relative_intensity": null, "raman_active": false, "kinetic_energy": "Sb 67%, La 32%"}, {"frequency_cm-1": 116, "symmetry": "A2", "relative_intensity": null, "raman_active": false, "kinetic_energy": "Au 62%, La 31%", "motion": "stretches Au–Sb"}, {"frequency_cm-1": 119, "symmetry": "T2", "relative_intensity": 17, "raman_active": true, "kinetic_energy": "La 43%, Sb 36%, Au 21%", "motion": "stretches Au–Sb"}, {"frequency_cm-1": 122, "symmetry": "T1", "relative_intensity": null, "raman_active": false, "kinetic_energy": "Sb 42%, La 36%, Au 23%"}, {"frequency_cm-1": 124, "symmetry": "A2", "relative_intensity": null, "raman_active": false, "kinetic_energy": "Sb 66%, La 32%"}, {"frequency_cm-1": 129, "symmetry": "T2", "relative_intensity": 100, "raman_active": true, "kinetic_energy": "La 53%, Sb 43%"}, {"frequency_cm-1": 131, "symmetry": "T2", "relative_intensity": 9, "raman_active": true, "kinetic_energy": "Sb 42%, Au 29%, La 29%", "motion": "stretches Au–Sb"}, {"frequency_cm-1": 135, "symmetry": "E", "relative_intensity": null, "raman_active": true, "kinetic_energy": "Sb 90%", "motion": "stretches Au–Sb"}, {"frequency_cm-1": 141, "symmetry": "T1", "relative_intensity": null, "raman_active": false, "kinetic_energy": "Sb 61%, La 24%", "motion": "stretches Au–Sb"}, {"frequency_cm-1": 145, "symmetry": "T1", "relative_intensity": null, "raman_active": false, "kinetic_energy": "La 53%, Sb 47%"}, {"frequency_cm-1": 150, "symmetry": "T2", "relative_intensity": 34, "raman_active": true, "kinetic_energy": "Sb 48%, Au 26%, La 26%", "motion": "stretches Au–Sb"}, {"frequency_cm-1": 153, "symmetry": "E", "relative_intensity": null, "raman_active": true, "kinetic_energy": "Sb 69%, Au 30%", "motion": "stretches Au–Sb"}]}, "ground_state": {"method": "r²SCAN+rVV10", "program": "dft", "energy_above_hull_meV_per_atom": 0, "magnetic_order": "none"}, "notes_on_the_results": {"notes": ["The Born charges, as means over directions and each element's atoms, are 3.05 for La, −0.28 for Au and −2.08 for Sb. A line's dipole needn't follow from the mean Born charges, since their principal values run from 2.48 to 4.20 for La and from −0.52 to 0.21 for Au. A flat surface's strongest phonon polariton, at which the permittivity is −1, lies at 135 cm⁻¹.", "The remaining notes are on the crystal's structure and ground state.", "The ground state's band edges weren't searched for again with spin–orbit coupling, so its gap with that may be too wide."]}, "run_times": {"this_property": ["r²SCAN+rVV10 finite-difference Γ-point phonons with their ground state (20 atoms, 4×4×4 k-mesh): 3.5 min on 16 vCPUs (AMD EPYC).", "r²SCAN DFPT permittivity and Born charges with their ground state (20 atoms, 4×4×4 k-mesh, further k-points of its own for the field's response): 2.8 min on 16 vCPUs (AMD EPYC).", "Together these used 1.7 vCPU-hours."]}}